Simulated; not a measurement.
{"formula": "SrAu6Ge", "space_group": "R-3m", "property": "optical response and colour of a metal", "method": {"name": "r²SCAN", "program": "dft", "known_error": "In our tests on 21 metals, its reflectance near 633 nm missed the measured one by 4 percentage points in the median, but by 19 to 28 in copper, TiN and AuAl₂, and in an earlier test by 38 in VN."}, "notes": ["The spectrum is that of independent particles, without local fields or spin–orbit coupling. The free electrons' damping isn't calculated, but taken as 0.1 eV. The transitions between bands are smeared by 0.1 eV, and their lifetimes, which would smooth peaks and dips, are left out.", "A reflectance is a flat surface's at normal incidence, and the colour is that of its mirror reflection in daylight. They and ε are means over polarisations. The film is free-standing and has that mean ε, and the sunlight is AM1.5G. The sphere is far smaller than the wavelength, and a value for a range is a mean over photon energy.", "r²SCAN puts the filled d bands of Au too high, so any transitions from them begin too low, in a true metal by some tenths of an eV.", "The lowest plasmon is taken as the first energy at which ε₁ rises through zero with an ε₂ under 2, or under 5 if that zero is sharp. The strongest peak of energy loss can lie far higher. Over 8 eV ε₁ often grazes zero, so the plasmon can be many eV wide, and another zero could have counted. Its energy hasn't been tested against measurement."], "structure": {"cell": {"a": 6.881, "c": 12.913}, "sites": [["Sr", "3a", 0, 0, 0], ["Au", "18h", 0.1319, 0.8681, 0.2301], ["Ge", "3b", 0, 0, 0.5]], "relaxed_in": "r²SCAN", "starting_structure": "a calculated one from the Alexandria database"}, "values": {"unscreened_plasma_energy_of_free_electrons_eV": 4.56, "least_unscreened_plasma_energy_over_polarisations_eV": 3.43, "polarisation_of_plasmon_and_onset": "across c", "lowest_plasmon_eV": 9.47, "interband_onset_eV": null, "reflectance_percent": {"450 nm": 59, "550 nm": 61, "633 nm": 64, "650 nm": 64}, "permittivity_at_633_nm": {"ε1": -5.6, "ε2": 20}, "interband_ε2": {"0.5 eV": 28, "0.75 eV": 35, "1 eV": 33, "1.25 eV": 29, "1.5 eV": 28, "2 eV": 20, "3 eV": 9.6, "5 eV": 4.7}, "plasmonic_quality_−ε1/ε2_at_633_nm": 0.27, "colour_CIELAB": {"L*": 83, "a*": 1, "b*": 2, "C*": 3}, "sunlight_absorbed_by_an_opaque_piece_percent": 39, "daylight_through_a_10_nm_film_percent": 24, "width_of_hyperbolic_range_eV": 0.0, "absorption_of_a_small_sphere_in_water_um2_per_um3": {"400 to 700 nm": 18, "700 to 1350 nm": 4.2}, "mean_interband_ε2_from_800_to_2500_nm": 31}, "ground_state": {"method": "r²SCAN", "program": "dft", "energy_above_hull_meV_per_atom": 81, "magnetic_order": "none"}, "notes_on_the_results": {"notes": ["The free electrons' plasma energy is 4.56 eV (5.0 across c and 3.4 along c). The plasmon is given for light polarised across c, where the crystal conducts best. With the transitions between bands, the lowest plasmon lies at 9.47 eV, where that polarisation's ε₁ rises through zero and ε₂, with the free electrons' part, is 1.8.", "Up to 8 eV, the mean ε₂ of the transitions between bands has a local peak of 35 at 0.8 eV. For light polarised across c, the ε₂ of the transitions between bands is already over 1 at 0.3 eV, the lowest energy that is looked at, so no onset is given. A clear window, in which it stays under 1 just above the plasmon, is looked for only where the plasmon lies under 5 eV.", "At 633 nm, by axis, ε is −13 + 18i across c and 9.9 + 26i along c. Depending on the polarisation, it reflects 69% across c and 54% along c, a contrast of 16 points by the unrounded values.", "The absorption of a small sphere of it in water has no strong, clear peak between 0.5 and 5 eV, but rises to 84 μm² per μm³ by 5 eV. The sphere's plasmon needs ε₁ near −3.5 and a small ε₂.", "From 0.88 eV to 2.17 eV, ε₁ is negative for one polarisation and positive for another, and that is the widest of several such stretches. But to count as hyperbolic it has to be larger in size than ε₂ in both, and no such range is 0.05 eV wide. Within that stretch it comes nearest at 1.79 eV, where ε is −15 + 25i across c and 13 + 22i along c."]}, "run_times": {"this_property": ["r²SCAN single point with independent-particle optics (8 atoms, 400 k-points, 127 bands, k·p interpolation between the k-points): 2.4 min on 4 vCPUs (Intel Xeon)."]}}